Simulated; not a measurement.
{"formula": "CuHf2F11", "space_group": "C2/c", "property": "electric field gradients and quadrupole couplings", "method": {"name": "r²SCAN", "program": "dft", "known_error": "In our tests on 74 crystals, none a known magnet or with a U, 83 quadrupole couplings lay typically 10% from the measured ones, but small ones can be far off, and in four salts with nearly degenerate d orbitals Fe's Mössbauer splittings were mostly 1.6 to 3 times too large."}, "notes": ["The gradients are for atoms at rest. Vzz is the tensor's principal value of largest size. A coupling is the size of eQVzz/h, for the isotope's tabulated quadrupole moment Q (Stone, IAEA, INDC(NDS)-0833, 2021). A site's number counts its element's sites in the structure's order.", "Spin–orbit coupling is left out, which can move the gradients at and beside Hf. In our tests it moved some heavy elements' by next to nothing, and Bi's in Bi₂Se₃ by over half.", "The gradients are those of the magnetic state, whose order, uneven filling of the orbitals or slight distortion can give a site a gradient or an asymmetry that the structure's symmetry forbids. Where it makes a site's atoms differ, the largest is given. An NQR line leaves out the hyperfine field of that order, which would split it.", "The remaining notes are on the crystal's structure and ground state.", "r²SCAN can choose the wrong magnetic order, or give one to a crystal that really has none."], "caution": "Some of these results are doubtful; see the notes after them.", "values": {"sites": {"Cu": {"Vzz_1e21_V_per_m2": -1.27, "asymmetry": 0.94, "Vzz_axis": "towards a neighbouring F", "isotope": "63Cu", "quadrupole_coupling_size_MHz": 6.74, "highest_NQR_line_MHz": 3.84}, "Hf": {"Vzz_1e21_V_per_m2": -17.3, "asymmetry": 0.24, "isotope": "177Hf", "quadrupole_coupling_size_MHz": 1413, "highest_NQR_line_MHz": 301}, "F1": {"Vzz_1e21_V_per_m2": 11.7, "asymmetry": 0.05}, "F2": {"Vzz_1e21_V_per_m2": -4.42, "asymmetry": 0.9}, "F3": {"Vzz_1e21_V_per_m2": 16.0, "asymmetry": 0.09}, "F4": {"Vzz_1e21_V_per_m2": 15.7, "asymmetry": 0.16}, "F5": {"Vzz_1e21_V_per_m2": 15.6, "asymmetry": 0.32}, "F6": {"Vzz_1e21_V_per_m2": 10.3, "asymmetry": 0.08}}}, "structure": {"cell": {"a": 12.851, "b": 8.015, "c": 9.445, "beta": 131.72}, "sites": [["Cu", "4e", 0, 0.1536, 0.25], ["Hf", "8f", 0.2378, 0.347, 0.1918], ["F", "4c", 0.25, 0.25, 0], ["F", "8f", 0.0541, 0.3821, 0.959], ["F", "8f", 0.0998, 0.1513, 0.5106], ["F", "8f", 0.1116, 0.0228, 0.7816], ["F", "8f", 0.1286, 0.307, 0.287], ["F", "8f", 0.2296, 0.4046, 0.7542]], "relaxed_in": "r²SCAN", "starting_structure": "a calculated one from the Alexandria database"}, "ground_state": {"method": "r²SCAN", "program": "dft", "energy_above_hull_meV_per_atom": 75, "magnetic_order": "ferromagnetic", "kind_of_order_is_decided_in_this_method": false}, "notes_on_the_results": {"notes": ["By Löwdin's projections, Cu's d orbitals hold 8.72 electrons, and dxy + dx²−y² − (dxz + dyz)/2 − dz² is 0.00, with z along the axis of Vzz. These counts move charge from anions to cations, so they compare only between sites with like neighbours, and to about 0.03 electron. A positive imbalance makes Vzz more positive, but uneven p orbitals, which aren't counted, often outweigh it.", "Where the asymmetry is near 1, Vzz's sign and axis say little.", "The remaining notes are on the crystal's structure and ground state.", "The magnetic order is undecided, since the lowest states are too close to rank with confidence.", "The gap depends on the order: in r²SCAN and on the same k-points, another state, with opposed spins and no net moment, has a gap that is 0.13 eV wider.", "Without a U, the gap in r²SCAN of a compound with moments on an open d shell can be several times too narrow."]}, "run_times": {"this_property": ["r²SCAN single point with electric field gradients (28 atoms, 108 k-points, spin-polarised): 68 s on 16 vCPUs (AMD EPYC).", "r²SCAN single point (28 atoms, 108 k-points, spin-polarised): 93 s on 16 vCPUs (AMD EPYC).", "Together these used 43 vCPU-minutes."]}}